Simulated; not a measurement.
{"formula": "SrCaZnP2", "space_group": "Cmc2_1", "property": "second-order optical susceptibility", "method": {"name": "r²SCAN perturbation theory to third order, for the electrons at low frequency with the ions held", "program": "The DFT code, with our own scripts for the figures over directions", "known_error": "In our tests on CdTe, ZnGeP₂, GaAs and ZnO, whose gaps in r²SCAN are under 1.5 eV, the largest entries were 1.2, 1.2, 1.35 and 3.2 times those measured with infrared light (ZnO's by Zu et al., arXiv:2304.14532), and a smaller entry was far rougher."}, "notes": ["The response has local fields but no excitons, and keeps r²SCAN's own gap, which is about 1.2 eV on its k-mesh, though a mesh can miss the band edges.", "d is half of χ⁽²⁾, in Voigt's notation with x, y and z along a, b and c. Symmetry, and Kleinman's at low frequency, gives the entries that aren't listed, and all change sign in the inverted crystal.", "A powder's d is Kurtz and Perry's root mean square over orientations, which ignores phase matching. The largest d is a size, without its sign.", "The remaining notes are on the crystal's structure and ground state.", "The gap in r²SCAN is typically 20 to 30% too narrow, by our tests."], "structure": {"cell": {"a": 4.147, "b": 16.181, "c": 6.949}, "sites": [["Sr", "4a", 0, 0.203, 0], ["Ca", "4a", 0, 0.028, 0.3146], ["Zn", "4a", 0, 0.4083, 0.1597], ["P", "4a", 0, 0.1625, 0.5717], ["P", "4a", 0, 0.4419, 0.5216]], "relaxed_in": "r²SCAN", "starting_structure": "a calculated one from the Open Quantum Materials Database"}, "values": {"powder_d_pm_per_V": 3.88, "largest_d_with_pump_and_harmonic_polarised_alike_pm_per_V": 6.3, "light_polarised_for_that_d": "at θ = 32° from z and φ = 90° from x", "d_pm_per_V": {"d33": 5.97, "d32": 3.72, "d31": -2.9}, "refractive_indices_for_light_polarised": {"along a": 2.91, "along b": 2.834, "along c": 2.888}, "miller_ratio_pm_per_V": 0.01}, "ground_state": {"method": "r²SCAN", "program": "dft", "energy_above_hull_meV_per_atom": 0, "magnetic_order": "none"}, "notes_on_the_results": {"notes": ["Miller's ratio is the powder's d over the cube of the mean linear susceptibility. The run bounds its own numerical error at 0.07 pm/V in an entry of d."]}, "run_times": {"this_property": ["r²SCAN DFPT Raman tensors and χ⁽²⁾ with their ground state (10 atoms, 48 k-points, 384-point k-mesh for the density and further k-points of its own for the field's response): 10 min on 16 vCPUs (Intel Xeon)."]}}